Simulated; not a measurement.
{"material": "amorphous Sb₄₇Te₅₃", "family": "selector and phase-change alloys", "design": {"base": "Te", "second": "Sb", "second_percent": 47, "third": null, "third_percent": 0, "fourth": null, "fourth_percent": 0}, "nominal_atomic_percent": {"Sb": 47.0, "Te": 53.0}, "method": "One cell of this glass, which learned potentials quenched from the melt and DFT then relaxed. One cell's values scatter about the glass's. The melts were cooled under a load, which was chosen to bring six trial glasses near their measured densities. So fast a quench leaves more disorder than a real glass has, and the composition may really crystallise or unmix. VASP then calculated the cells in r²SCAN+rVV10 at one k-point, without spin. A cell counts as relaxed if no force is over 0.15 eV/Å. A learned potential proposes how the ions follow a strain or a field, and directions in which it slides are pinned. That can leave one cell's modulus a fifth too high. The moduli are Voigt's averages, an upper bound. Neighbours are counted within 0.4 Å of the sum of their covalent radii but not across four-membered rings, and their means are over the atoms. The mean bond length averages each kind of bond's median. The formation energy is from the elements' crystals and molecules, whose runs had their own cutoff and k-meshes, with no correction. The electrons' responses are plain r²SCAN's. The spectrum is of independent electrons on a finer mesh, with the empty bands raised by HSE06's shift. Tauc's line is fitted where α is 100,000 to 400,000 per cm. The index is at 1550 nm, from that spectrum alone. The index leaves out the defects' absorption, below the Tauc gap or under 0.25 eV in r²SCAN. A nearly gapless cell's index can be a fifth from the others'.", "check_against_measurements": {"summary": "Against measurements on chalcogenide films and glasses, this method's mean error, and its root-mean-square error in a change, were: density 3% low and 4% (32 cases, and 1 with no value); Young's modulus 14% low and 20% (32 cases); index 7% high and 11% (18 cases); dielectric constant κ 4% high and 24% (8 cases, and 2 with no value); Tauc gap 22% low and 29% (27 cases). Over amorphous materials of all sorts, they were 1% high and 2% for 50 bond lengths, and 1% high and 13% for 53 coordination numbers. Between like materials the Tauc gap did no better than predicting no change. There were too few cases to judge dielectric constant κ. No formation energy or thermal conductivity was compared.", "properties": {"density": {"bar": "met", "least_change_taken_as_resolved": "10%"}, "Young's modulus": {"bar": "missed, with an error in a change of 20%, against a bar of 13% and 44% for predicting no change", "least_change_taken_as_resolved": "22%"}, "refractive index": {"bar": "missed, with an error in a change of 11%, against a bar of 3.5% and 22% for predicting no change", "least_change_taken_as_resolved": "13%"}, "mean bond length": {"bar": "missed, with an error in a change of 2.7% among films, against a bar of 2% and 22% for predicting no change", "least_change_taken_as_resolved": "4%"}, "mean coordination number": {"bar": "missed, with an error in a change of 13% (15% among films), against a bar of 10% and 69% for predicting no change", "least_change_taken_as_resolved": "17%"}}, "failed": {"Tauc gap, between like materials": "an error in a change of 29%, against a bar of 9% and 24% for predicting no change"}}, "doubts": ["Its gap in r²SCAN is under 0.25 eV on the spectrum's finer mesh, and defect levels often inflate such a cell's ε∞, which here is 23.3."], "atoms_in_the_cell": {"Sb": 48, "Te": 54}, "density_g_per_cm3": 5.839, "youngs_modulus_gpa": 20.883, "mean_coordination": 2.667, "mean_bond_length_angstrom": 2.89, "formation_energy_ev_per_atom": 0.015, "static_dielectric_constant": 35.905, "refractive_index": 5.299, "tauc_gap_ev": 0.544, "bulk_modulus_gpa": 16.428, "shear_modulus_gpa": 8.106, "electronic_dielectric_constant": 23.272, "hse06_gap_between_levels_at_gamma_ev": 0.663, "failures": [], "structure_from_the_learned_potential": {"cubic_cell_side_angstrom": 15.09, "positions_angstrom": {"Sb": [[6.247, 0.592, 8.975], [13.478, 1.638, 12.918], [1.048, 7.946, 6.623], [1.26, 10.028, 11.728], [13.594, 7.907, 5.231], [12.424, 8.211, 13.404], [11.474, 0.515, 3.591], [5.644, 9.75, 9.908], [7.203, 9.839, 13.68], [8.563, 8.162, 7.546], [11.558, 12.02, 8.702], [0.588, 6.919, 0.679], [8.358, 2.729, 9.904], [5.815, 0.278, 2.154], [10.826, 5.296, 7.911], [2.716, 13.952, 14.06], [4.52, 3.622, 12.701], [5.15, 4.187, 2.22], [8.258, 2.585, 5.306], [14.586, 14.012, 10.723], [11.265, 14.818, 13.217], [2.539, 6.4, 13.62], [2.548, 11.856, 8.006], [5.503, 12.018, 7.781], [2.371, 13.044, 3.294], [5.609, 11.183, 0.987], [11.515, 11.289, 4.028], [5.544, 14.542, 6.296], [9.201, 13.394, 0.907], [14.215, 3.394, 5.891], [13.074, 8.32, 9.456], [11.203, 2.771, 9.291], [8.496, 12.206, 8.325], [9.689, 3.923, 13.54], [2.732, 1.156, 9.515], [5.441, 10.001, 5.723], [10.781, 9.562, 0.294], [1.99, 6.304, 4.309], [11.321, 4.885, 2.823], [14.539, 14.17, 6.077], [5.655, 7.862, 12.105], [8.135, 6.994, 4.182], [2.342, 2.018, 4.204], [4.632, 2.9, 8.063], [1.597, 5.476, 9.435], [13.605, 2.843, 0.484], [5.768, 8.034, 2.671], [0.734, 2.974, 10.586]], "Te": [[5.837, 12.117, 11.796], [6.176, 13.69, 14.85], [0.426, 6.883, 11.675], [11.027, 1.859, 1.112], [5.674, 7.779, 7.694], [15.036, 14.499, 14.723], [14.064, 10.226, 3.597], [6.168, 2.349, 0.231], [13.846, 5.505, 7.934], [12.205, 10.346, 11.344], [2.619, 14.509, 6.1], [4.861, 6.212, 4.676], [13.764, 12.526, 13.084], [8.868, 1.323, 12.757], [2.385, 11.639, 0.56], [8.157, 13.399, 10.94], [7.779, 4.474, 7.579], [11.537, 14.598, 10.388], [2.243, 10.32, 5.583], [14.274, 1.081, 8.0], [11.708, 9.449, 7.194], [4.548, 0.98, 11.733], [12.416, 5.442, 0.031], [8.286, 11.092, 2.243], [5.129, 12.473, 3.631], [3.51, 9.247, 13.413], [14.688, 9.348, 14.645], [8.243, 4.495, 2.846], [9.72, 11.527, 13.568], [14.538, 0.972, 3.762], [14.19, 5.417, 3.604], [7.866, 4.97, 11.639], [10.754, 7.663, 3.333], [5.446, 6.407, 0.34], [2.844, 0.308, 1.755], [2.71, 9.28, 9.392], [8.782, 7.688, 14.793], [5.267, 2.209, 4.651], [12.014, 13.06, 1.851], [8.592, 15.0, 3.473], [1.72, 3.324, 13.262], [1.956, 3.924, 6.398], [14.543, 12.022, 8.69], [2.29, 12.826, 11.36], [8.414, 10.213, 5.613], [2.257, 4.008, 1.971], [10.79, 6.911, 10.314], [8.638, 9.79, 9.89], [2.25, 8.472, 2.337], [11.63, 13.475, 6.051], [12.013, 3.931, 11.789], [8.583, 0.297, 7.329], [11.164, 2.996, 5.43], [4.496, 4.984, 10.135]]}}, "structure_relaxed_by_dft": {"cubic_cell_side_angstrom": 15.356, "positions_angstrom": {"Sb": [[6.369, 0.576, 9.261], [13.525, 1.784, 13.059], [1.418, 8.131, 6.639], [1.442, 10.538, 12.245], [14.075, 7.986, 5.509], [12.558, 8.365, 13.535], [11.861, 0.206, 3.5], [5.622, 10.015, 10.211], [7.038, 10.214, 13.958], [8.377, 8.212, 7.709], [11.71, 12.291, 8.599], [0.56, 7.017, 0.663], [8.629, 2.703, 9.964], [5.856, 0.335, 2.176], [11.11, 5.331, 7.935], [2.645, 14.325, 14.345], [4.601, 3.557, 13.181], [5.358, 4.475, 2.297], [8.616, 2.666, 5.489], [14.653, 14.433, 10.835], [11.423, 15.132, 13.361], [2.532, 6.468, 13.875], [2.59, 12.04, 8.399], [5.504, 12.254, 7.972], [2.358, 13.423, 3.261], [5.611, 11.5, 1.204], [11.748, 11.311, 4.217], [5.443, 14.872, 6.551], [9.17, 13.643, 0.913], [14.668, 3.615, 6.153], [13.185, 8.45, 9.573], [11.533, 2.852, 9.281], [8.603, 12.401, 8.707], [9.745, 3.97, 13.731], [2.853, 1.158, 9.858], [5.356, 10.187, 5.887], [10.868, 9.812, 0.078], [2.408, 6.735, 4.216], [11.84, 5.012, 2.912], [14.839, 14.637, 6.202], [5.818, 8.011, 12.36], [8.497, 6.896, 4.196], [2.499, 2.272, 4.235], [4.687, 2.915, 8.396], [1.726, 5.441, 9.727], [13.872, 2.764, 0.426], [7.005, 8.156, 1.952], [0.856, 2.944, 10.925]], "Te": [[5.768, 12.1, 12.195], [6.334, 13.918, 15.188], [0.583, 6.962, 11.886], [11.352, 1.67, 1.098], [5.526, 7.934, 7.797], [15.217, 14.782, 14.956], [14.297, 10.205, 3.691], [6.215, 2.453, 0.245], [14.099, 5.549, 8.181], [12.527, 10.418, 11.537], [2.358, 14.962, 5.94], [5.196, 6.971, 4.277], [14.059, 12.876, 13.261], [9.033, 1.341, 12.9], [2.525, 11.927, 0.459], [8.534, 13.899, 10.978], [7.974, 4.488, 7.655], [11.758, 14.864, 10.511], [2.002, 10.796, 5.899], [14.659, 1.249, 8.2], [11.886, 9.693, 7.35], [4.648, 0.961, 12.076], [12.59, 5.324, 0.176], [8.396, 11.31, 2.263], [5.116, 12.861, 3.769], [3.625, 9.223, 13.758], [14.76, 9.385, 14.984], [8.718, 4.364, 2.944], [9.551, 11.475, 13.517], [14.597, 1.001, 3.891], [14.574, 5.633, 3.84], [8.034, 4.94, 11.654], [11.082, 7.69, 3.345], [5.83, 6.309, 0.087], [2.771, 0.443, 1.744], [2.514, 9.544, 9.765], [9.049, 7.695, 15.215], [5.313, 2.265, 4.648], [12.174, 13.063, 2.014], [8.623, 15.302, 3.217], [1.755, 3.301, 13.603], [2.1, 4.14, 6.517], [14.671, 12.398, 8.897], [2.363, 13.124, 11.656], [8.303, 10.187, 5.679], [2.546, 4.216, 1.867], [10.903, 6.941, 10.301], [8.618, 9.871, 10.079], [2.163, 8.743, 2.195], [11.589, 13.58, 6.038], [12.092, 4.063, 12.064], [8.234, 0.043, 7.13], [11.32, 2.24, 6.269], [4.536, 4.994, 10.432]]}}, "run_times": ["melt and quench on a learned NEP in LAMMPS, and an anneal on PET-MAD-S 1.6, 6 runs (98 to 102 atoms): 1,184 to 1,367 s each on 4 vCPUs (AMD EPYC).", "r²SCAN+rVV10 relaxation in VASP, 6 runs (98 to 102 atoms): 557 to 2,833 s each on 16 vCPUs (AMD EPYC, Intel Xeon).", "r²SCAN response to a field in VASP, with no result: 126 s on 16 vCPUs (AMD EPYC).", "r²SCAN+rVV10 elastic constants in VASP, 6 runs (98 to 102 atoms): 858 to 1,940 s each on 16 vCPUs (AMD EPYC).", "HSE06 levels in VASP, 4 runs (98 to 102 atoms): 143 to 239 s each on 16 vCPUs (AMD EPYC, Intel Xeon).", "r²SCAN optical spectrum in VASP, 4 runs (98 to 102 atoms): 782 to 979 s each on 16 vCPUs (AMD EPYC).", "r²SCAN response to a field in VASP, 3 runs (98 to 102 atoms): 2,809 to 7,006 s each on 16 vCPUs (AMD EPYC, Intel Xeon).", "r²SCAN+rVV10 force constants in VASP, 2 runs (98 to 102 atoms): 483 to 1,043 s each on 16 vCPUs (AMD EPYC)."]}